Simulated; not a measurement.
{"formula": "C11H19Cl4N3O2Sn", "space_group": "P-1", "property": "orbital make-up of the electronic states", "method": {"name": "r²SCAN+rVV10, with Löwdin's projections of the states", "program": "our DFT code", "known_error": "In our tests on 61 crystals, our DFT code and VASP agreed within 0.05 eV on a centre and 1 point on a share nine times in ten, but another choice of orbitals often changes a share by 10 to 60% of itself, and typically moves a centre by 0.1 eV, or by 0.3 for an early metal's d and 0.7 for a metal's p."}, "notes": ["Our DFT code projects the states on free atoms' orbitals, made orthogonal by Löwdin's method, and our own script averages over energy, so counts and shares are approximate.", "A shell's centre is the mean energy of the middle 80% of its filled states, over all its element's atoms, and its marks are the means around their 10% and 90% points. Its count includes its share of the bonds, so a formally empty shell has one too.", "Energies are from the valence-band top, and states are counted down to −12 eV, or −17 for Sn 5s. A shell may have gaps between its marks, so its centre is a mean and needn't be a level. Weight in a distant band can pull a mark far out, and the centre too.", "The shares of the highest filled and the lowest empty state are means over any states that are degenerate with them. Those within 0.3 eV can differ, since a flatter band nearby can outweigh that state.", "The rest of the states lies in shells that aren't named, such as most elements' outer s, or in no orbital, as between the atoms.", "These states are calculated without spin–orbit coupling, which would split Sn 5p.", "The remaining notes are on the crystal's structure and ground state.", "In a crystal of molecules, the gap in r²SCAN+rVV10 was typically 35 to 45% narrower than by G₀W₀ in our tests."], "caution": "Some of these results are doubtful; see the notes after them.", "structure": {"cell": {"a": 7.262, "b": 9.893, "c": 12.292, "alpha": 87.27, "beta": 80.63, "gamma": 84.7}, "sites": [["N", "2i", 0.0663, 0.2258, 0.1111], ["N", "2i", 0.3317, 0.221, 0.9239], ["N", "2i", 0.4088, 0.7555, 0.2866], ["H", "2i", 0.0993, 0.5613, 0.1961], ["H", "2i", 0.1317, 0.1431, 0.8466], ["H", "2i", 0.1406, 0.7973, 0.245], ["H", "2i", 0.1525, 0.6827, 0.3597], ["H", "2i", 0.1653, 0.8938, 0.4452], ["H", "2i", 0.2135, 0.3125, 0.7054], ["H", "2i", 0.2452, 0.3768, 0.5684], ["H", "2i", 0.2664, 0.2915, 0.1936], ["H", "2i", 0.2711, 0.047, 0.4296], ["H", "2i", 0.303, 0.6207, 0.1169], ["H", "2i", 0.2981, 0.2019, 0.5947], ["H", "2i", 0.3212, 0.5042, 0.2294], ["H", "2i", 0.3237, 0.9554, 0.2463], ["H", "2i", 0.3856, 0.9026, 0.4871], ["H", "2i", 0.4085, 0.6761, 0.4476], ["H", "2i", 0.4597, 0.0656, 0.7049], ["H", "2i", 0.5058, 0.2937, 0.0216], ["H", "2i", 0.4936, 0.7474, 0.2098], ["H", "2i", 0.5011, 0.4385, 0.6582], ["Sn", "2i", 0.1923, 0.7531, 0.7586], ["C", "2i", 0.0266, 0.184, 0.0165], ["C", "2i", 0.167, 0.8591, 0.9823], ["C", "2i", 0.1622, 0.1803, 0.9227], ["C", "2i", 0.2202, 0.7097, 0.2766], ["C", "2i", 0.2367, 0.2614, 0.1151], ["C", "2i", 0.2384, 0.592, 0.2003], ["C", "2i", 0.2997, 0.9372, 0.4246], ["C", "2i", 0.3032, 0.3028, 0.6252], ["C", "2i", 0.3688, 0.2604, 0.0194], ["C", "2i", 0.3971, 0.9048, 0.3096], ["C", "2i", 0.5004, 0.3349, 0.6318], ["O", "2i", 0.208, 0.9024, 0.0661], ["O", "2i", 0.2786, 0.8487, 0.889], ["Cl", "2i", 0.0361, 0.6509, 0.6302], ["Cl", "2i", 0.1047, 0.9778, 0.6901], ["Cl", "2i", 0.2504, 0.5389, 0.8601], ["Cl", "2i", 0.5042, 0.7362, 0.6584]], "relaxed_in": "r²SCAN+rVV10", "starting_structure": "a measured one from the Crystallography Open Database"}, "values": {"filled_shells": {"N 2p": {"electrons_per_atom": 3.5, "centre_eV": -5.01, "lower_mark_eV": -10.1, "upper_mark_eV": -1.1}, "H 1s": {"electrons_per_atom": 0.7, "centre_eV": -4.37, "lower_mark_eV": -9.4, "upper_mark_eV": -1.9}, "Sn 5s": {"electrons_per_atom": 1.0, "centre_eV": -7.74, "lower_mark_eV": -14.2, "upper_mark_eV": -4.9}, "Sn 5p": {"electrons_per_atom": 1.1, "centre_eV": -3.29, "lower_mark_eV": -6.5, "upper_mark_eV": -1.9}, "C 2p": {"electrons_per_atom": 2.9, "centre_eV": -4.31, "lower_mark_eV": -8.8, "upper_mark_eV": -1.5}, "O 2p": {"electrons_per_atom": 4.7, "centre_eV": -2.65, "lower_mark_eV": -6.9, "upper_mark_eV": -0.1}, "Cl 3p": {"electrons_per_atom": 5.5, "centre_eV": -1.1, "lower_mark_eV": -3.2, "upper_mark_eV": -0.3}}, "shares_within_0.3_eV_of_the_valence_band_top_percent": {"Cl 3p": 43, "O 2p": 39, "C 2p": 7, "N 2p": 7, "H 1s": 1, "the rest": 3}, "shares_within_0.3_eV_of_the_conduction_band_bottom_percent": {"N 2p": 46, "C 2p": 42, "O 2p": 7, "Cl 3p": 1, "the rest": 3}, "shares_of_the_highest_filled_state_percent": {"O 2p": 63, "C 2p": 11, "N 2p": 11, "Cl 3p": 8, "H 1s": 1, "the rest": 5}, "shares_of_the_lowest_empty_state_percent": {"N 2p": 43, "C 2p": 41, "O 2p": 9, "Cl 3p": 2, "Sn 5s": 1, "the rest": 3}}, "ground_state": {"method": "r²SCAN+rVV10", "program": "our DFT code", "energy_above_hull_meV_per_atom": 178, "magnetic_order": "none"}, "notes_on_the_results": {"notes": ["What a shell has below the lowest energy that is counted, as in the 2s bands of N, O and F, is left out, so its count can be short. That limit may run through a band here, so the marks and centres of N 2p may depend on it."]}, "run_times": {"this_property": ["Our DFT code, r²SCAN+rVV10 single point with density of states (80 atoms, 36 k-points, 240-point k-mesh for the density of states): 7.0 min on 16 vCPUs (Intel Xeon)."]}}